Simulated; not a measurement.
{"formula": "CuZnGaSe3", "space_group": "Cm", "property": "spin–orbit splittings at the band edges", "method": {"name": "r²SCAN with spin–orbit coupling", "program": "dft", "known_error": "In our tests on 11 semiconductors with no atom heavier than tellurium, r²SCAN's split-off energies were typically 5% under the measured ones (in Carrier and Wei, arXiv:cond-mat/0403409), while its gaps are usually too narrow, and its spin splittings have had only one test against measurement (Sakano et al., arXiv:1205.3005)."}, "notes": ["The bands, and so the gap, were made self-consistent with spin–orbit coupling, with no atom moved.", "The remaining notes are on the crystal's structure and ground state.", "r²SCAN puts Cu's and Ag's filled d levels too high, so such a compound's gap is typically 0.6 to 1.1 eV too narrow, and can close."], "caution": "Some of these results are doubtful; see the notes after them.", "structure": {"cell": {"a": 13.153, "b": 3.971, "c": 5.63, "beta": 115.33}, "sites": [["Cu", "2a", 0, 0, 0], ["Zn", "2a", 0.3359, 0, 0.3425], ["Ga", "2a", 0.6635, 0, 0.6841], ["Se", "2a", 0.1636, 0, 0.4214], ["Se", "2a", 0.4996, 0, 0.7633], ["Se", "2a", 0.8347, 0, 0.086]], "relaxed_in": "r²SCAN", "starting_structure": "a calculated one from the Materials Project"}, "values": {"r²SCAN_gap_without_the_coupling_eV": 0.43, "r²SCAN_gap_with_the_coupling_eV": 0.42, "valence_top_at": "Γ", "conduction_bottom_at": "Γ", "valence_spin_splitting_meV": 1, "valence_spin_splitting_coefficient_α_eV_Å": 0.09, "conduction_spin_splitting_meV": 0, "conduction_spin_splitting_coefficient_α_eV_Å": 0.16}, "ground_state": {"method": "r²SCAN", "program": "dft", "energy_above_hull_meV_per_atom": 15, "magnetic_order": "none"}, "notes_on_the_results": {"notes": ["r²SCAN's gap with the coupling, 0.42 eV, is well under HSE06's with spin–orbit coupling, 1.19, which can make the spin splittings many times too large.", "Without the coupling, neither edge is a threefold level that lies clear of the other bands, so no split-off energy is given.", "Spins at the valence edge: the band's two branches lie within 1 meV of each other. Near Γ they part by 2αk, with a linear coefficient α of 0.09 eV Å along [0 1 0] and next to nothing across it. The spins mix Rashba's pattern with Dresselhaus's. Their component along any one axis makes up at most 86% of their squared length, with each direction of k weighted by its splitting squared.", "Spins at the conduction edge: the band's two branches lie within 1 meV of each other. Near Γ they part by 2αk, with a linear coefficient α of 0.16 eV Å roughly along [1 0 1], 0.09 along [0 1 0], and next to nothing at right angles to both. The spins mix Rashba's pattern with Dresselhaus's. Their component along any one axis makes up at most 77% of their squared length, with each direction of k weighted by its splitting squared."]}, "run_times": {"this_property": ["r²SCAN+SOC single point with band energies (6 atoms, 120 k-points, with a search for the band edges): 62 s on 16 vCPUs (AMD EPYC)."]}}